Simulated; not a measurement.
{"formula": "Sc3PdN", "space_group": "Cmcm", "property": "orbital make-up of the electronic states", "method": {"name": "r²SCAN, with Löwdin's projections of the states", "program": "our DFT code", "known_error": "In our tests on 61 crystals, our DFT code and VASP agreed within 0.05 eV on a centre and 1 point on a share nine times in ten, but another choice of orbitals often changes a share by 10 to 60% of itself, and typically moves a centre by 0.1 eV, or by 0.3 for an early metal's d and 0.7 for a metal's p."}, "notes": ["Our DFT code projects the states on free atoms' orbitals, made orthogonal by Löwdin's method, and our own script averages over energy, so counts and shares are approximate."], "caution": "The crystal's structure or ground state is in some doubt; see the notes after the results.", "values": {"filled_shells": null, "shares_at_the_fermi_level_percent": null}, "structure": {"cell": {"a": 3.294, "b": 11.788, "c": 8.573}, "sites": [["Sc", "4c", 0, 0.0514, 0.25], ["Sc", "8f", 0, 0.3748, 0.0551], ["Pd", "4c", 0, 0.7451, 0.25], ["N", "4a", 0, 0, 0]], "relaxed_in": "r²SCAN", "starting_structure": "a calculated one from the Open Quantum Materials Database"}, "ground_state": {"method": "r²SCAN", "program": "our DFT code", "energy_above_hull_meV_per_atom": 80, "magnetic_order": "ferromagnetic", "kind_of_order_is_decided_in_this_method": false}, "notes_on_the_results": {"notes": ["A run for this analysis departs from the ground state's: a moment differs by 0.53 μB. So one of the two isn't converged, or they are in different states. For that reason its figures, which follow, don't count as the crystal's values. Filled states per atom, of the shells that this analysis covers, with their centre, and in brackets their mean energies around the 10% and the 90% mark: Sc 3d, 1.7 electrons at −2.05 eV (−4.56 to −0.17); Pd 4d, 9.3 electrons at −3.55 eV (−4.14 to −2.95); N 2p, 4.3 electrons at −3.99 eV (−4.99 to −2.77). Energies are from the Fermi level, and states are counted down to −12 eV. A shell may have gaps between its marks, and a little weight in a distant band can pull either one far out. The d shell of Sc is wide enough to take in part of its neighbours' states, so its count can be too high.", "A run for this analysis departs from the ground state's: a moment differs by 0.53 μB. So one of the two isn't converged, or they are in different states. For that reason its figures, which follow, don't count as the crystal's values. States at the Fermi level, per eV and per atom of each element: Sc 3d 0.739, Pd 4d 0.152 and N 2p 0.044. So the states there are 74% Sc 3d, 5% Pd 4d, 1% N 2p and 19% in other orbitals. The d shell of Sc is wide enough to take in part of its neighbours' states, so its share can be too high. All the states, of both spins, per eV and atom: 0.597 at the Fermi level. Below it they average 0.826 over 0.3 eV and 0.537 over 1.5 eV, and above it 0.753 and 0.713. Within 1.5 eV of the Fermi level, and averaged over about 0.1 eV, that density is highest (0.89) at +0.40 eV. It is lowest (0.22) at the lower end of that range.", "The remaining notes are on the crystal's structure and ground state.", "The magnetic order is undecided, since the lowest states are too close to rank with confidence. DFT often gives a metal weak moments that the real one lacks, so this one's may not be real."]}, "run_times": {"this_property": ["Our DFT code, r²SCAN single point with density of states, 4 runs (10 atoms, 3,528-point k-mesh for the density of states, spin-polarised): from 83 s (484 k-points) to 3.2 min (2,023 k-points) on 16 vCPUs (AMD EPYC), summing to 9.3 min."]}}